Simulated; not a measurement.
{"formula": "Rb4MnS4", "space_group": "P4_2/nmc", "property": "orbital make-up of the electronic states", "method": {"name": "r²SCAN+rVV10, with Löwdin's projections of the states", "program": "our DFT code", "known_error": "In our tests on 61 crystals, our DFT code and VASP agreed within 0.05 eV on a centre and 1 point on a share nine times in ten, but another choice of orbitals often changes a share by 10 to 60% of itself, and typically moves a centre by 0.1 eV, or by 0.3 for an early metal's d and 0.7 for a metal's p."}, "notes": ["Our DFT code projects the states on free atoms' orbitals, made orthogonal by Löwdin's method, and our own script averages over energy, so counts and shares are approximate.", "A shell's centre is the mean energy of the middle 80% of its filled states, over all its element's atoms, and its marks are the means around their 10% and 90% points. Its count includes its share of the bonds, so a formally empty shell has one too.", "Energies are from the Fermi level, and states are counted down to −12 eV, or −17 for Rb 4p and S 3p. A shell may have gaps between its marks, so its centre is a mean and needn't be a level. Weight in a distant band can pull a mark far out, and the centre too.", "Densities of states are of both spins, and are converged to about 5%, except beside narrow peaks and in dips. Those at the Fermi level are averaged over about 0.1 eV, so beside a steep edge they take in its tail.", "The empty d shell of Rb isn't projected on, though those of Ca, Sr and Ba are. So the other atoms' figures take in part of that weight, and can read up to about a fifth higher than they would beside one of those three.", "The rest of the states lies in shells that aren't named, such as most elements' outer s, or in no orbital, as between the atoms. Most metals' empty p shells aren't projected on, so their neighbours' counts and shares take in part of that weight.", "These states are calculated without spin–orbit coupling, which would split Rb 4p.", "The remaining notes are on the crystal's structure and ground state.", "r²SCAN+rVV10 can give a metal moments that are too large, or that the real one lacks, and can choose the wrong order."], "caution": "The crystal's structure or ground state is in some doubt; see the notes after the results.", "structure": {"origin_choice": 2, "cell": {"a": 9.121, "c": 6.796}, "sites": [["Rb", "8g", 0.25, 0.027, 0.598], ["Mn", "2a", 0.75, 0.25, 0.75], ["S", "8g", 0.25, 0.544, 0.0818]], "relaxed_in": "r²SCAN+rVV10", "starting_structure": "a calculated one from the Alexandria database"}, "values": {"filled_shells": {"Rb 4p": {"electrons_per_atom": 6.0, "centre_eV": -11.23, "lower_mark_eV": -11.7, "upper_mark_eV": -11.0}, "Mn 3d": {"electrons_per_atom": 5.3, "centre_eV": -3.33, "lower_mark_eV": -4.1, "upper_mark_eV": -1.0}, "S 3p": {"electrons_per_atom": 5.0, "centre_eV": -2.23, "lower_mark_eV": -3.8, "upper_mark_eV": -1.0}}, "states_at_the_fermi_level_per_eV_per_atom": 0.13, "mean_states_per_eV_per_atom_in_ranges_from_the_fermi_level": {"−1.5 to 0 eV": 0.67, "−0.3 to 0 eV": 0.27, "0 to 0.3 eV": 0.32, "0 to 1.5 eV": 0.16}, "shares_at_the_fermi_level_percent": {"S 3p": 57, "Mn 3d": 33, "the rest": 10}, "states_at_the_fermi_level_per_eV_per_atom_of_its_element": {"Mn 3d": 0.37, "S 3p": 0.16}}, "ground_state": {"method": "r²SCAN+rVV10", "program": "our DFT code", "energy_above_hull_meV_per_atom": 54, "magnetic_order": "ferromagnetic", "kind_of_order_is_decided_in_this_method": false}, "notes_on_the_results": {"notes": ["Within 1.5 eV of the Fermi level the density of states, per eV and atom and averaged over about 0.1 eV, is highest (2.21) at −1.15 eV. It stays above half of that from −1.38 to −0.98 eV. Unaveraged, it is under 0.002, as in a gap or a very light band, from about +0.68 to +1.37 eV.", "The remaining notes are on the crystal's structure and ground state.", "The magnetic order is undecided, since the lowest states are too close to rank with confidence.", "A distortion to a lower symmetry strains the crystal by up to 2.2% and shifts atoms by up to 0.08 Å, which is averaged out in the structure that is given.", "The ground state's bands, in r²SCAN+rVV10, touch or overlap only slightly, and that functional can close a real gap."]}, "run_times": {"this_property": ["Our DFT code, r²SCAN+rVV10 single point with density of states (18 atoms, 96 k-points, 560-point k-mesh for the density of states, spin-polarised): 3.6 min on 16 vCPUs (Intel Xeon)."]}}